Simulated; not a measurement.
{"formula": "LiAcAsH", "space_group": "P4/nmm", "property": "orbital make-up of the electronic states", "method": {"name": "r²SCAN, with Löwdin's projections of the states", "program": "our DFT code", "known_error": "In our tests on 61 crystals, our DFT code and VASP agreed within 0.05 eV on a centre and 1 point on a share nine times in ten, but another choice of orbitals often changes a share by 10 to 60% of itself, and typically moves a centre by 0.1 eV, or by 0.3 for an early metal's d and 0.7 for a metal's p."}, "notes": ["Our DFT code projects the states on free atoms' orbitals, made orthogonal by Löwdin's method, and our own script averages over energy, so counts and shares are approximate.", "A shell's centre is the mean energy of the middle 80% of its filled states, over all its element's atoms, and its marks are the means around their 10% and 90% points. Its count includes its share of the bonds, so a formally empty shell has one too.", "Energies are from the valence-band top, and states are counted down to −12 eV, or −17 for Ac 6d, As 4s and As 4p. A shell may have gaps between its marks, so its centre is a mean and needn't be a level. Weight in a distant band can pull a mark far out, and the centre too.", "The shares of the highest filled and the lowest empty state are means over any states that are degenerate with them. Those within 0.3 eV can differ, since a flatter band nearby can outweigh that state.", "The rest of the states lies in shells that aren't named, such as most elements' outer s, or in no orbital, as between the atoms. Most metals' empty p shells aren't projected on, so their neighbours' counts and shares take in part of that weight.", "The d shell of Ac is wide enough to take in part of the neighbours' states, so its weight in the filled states can be too high.", "The f shell of Ac is empty in the free atom, so its count is mixed in from other states, and its weight in the filled states depends much on the projection.", "r²SCAN puts the empty f levels of Ac too low, so their share of the lowest empty states can be too high.", "The values leave out spin–orbit coupling."], "values": {"filled_shells": {"Ac 6d": {"electrons_per_atom": 1.9, "centre_eV": null, "lower_mark_eV": null, "upper_mark_eV": -1.1}, "Ac 5f": {"electrons_per_atom": 0.4, "centre_eV": -2.54, "lower_mark_eV": -8.0, "upper_mark_eV": -0.8}, "As 4s": {"electrons_per_atom": 1.5, "centre_eV": -9.74, "lower_mark_eV": -10.2, "upper_mark_eV": -9.3}, "As 4p": {"electrons_per_atom": 4.1, "centre_eV": -1.7, "lower_mark_eV": -3.0, "upper_mark_eV": -0.8}, "H 1s": {"electrons_per_atom": 1.1, "centre_eV": -3.88, "lower_mark_eV": -4.7, "upper_mark_eV": -2.0}}, "shares_within_0.3_eV_of_the_valence_band_top_percent": {"As 4p": 75, "H 1s": 8, "Ac 6d": 8, "Ac 5f": 6, "the rest": 2}, "shares_within_0.3_eV_of_the_conduction_band_bottom_percent": {"Ac 6d": 87, "Ac 5f": 6, "As 4p": 3, "the rest": 4}, "shares_of_the_highest_filled_state_percent": {"As 4p": 75, "H 1s": 11, "Ac 6d": 10, "Ac 5f": 3, "the rest": 2}, "shares_of_the_lowest_empty_state_percent": {"Ac 6d": 92, "Ac 5f": 5, "the rest": 4}}, "structure": {"origin_choice": 2, "cell": {"a": 4.25, "c": 8.583}, "sites": [["Li", "2a", 0.75, 0.25, 0], ["Ac", "2c", 0.25, 0.25, 0.3295], ["As", "2c", 0.25, 0.25, 0.8144], ["H", "2b", 0.75, 0.25, 0.5]], "relaxed_in": "r²SCAN", "starting_structure": "a calculated one from the Alexandria database"}, "ground_state": {"method": "r²SCAN", "program": "our DFT code", "energy_above_hull_meV_per_atom": 0, "magnetic_order": "none"}, "notes_on_the_results": {"notes": ["Part of Ac 6d lies far down, among the s bands, which pull its lower mark down to −8.9 eV, and can pull its centre too, which comes out at −3.14 eV, so neither is given as a value.", "The remaining notes are on the crystal's structure and ground state.", "At its size, the gap in r²SCAN is typically 20 to 40% too narrow, by our tests, and can be under half the real one."]}, "run_times": {"this_property": ["Our DFT code, r²SCAN single point with density of states (8 atoms, 196 k-points, 1,183-point k-mesh for the density of states): 14 s on 16 vCPUs (Intel Xeon)."]}}